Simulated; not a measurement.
{"material": "amorphous Hf₃₇Al₃₆Zr₂₇ oxide", "family": "amorphous high-κ oxides", "design": {"base": "Zr", "second": "Hf", "second_percent": 37, "third": "Al", "third_percent": 36, "fourth": null, "fourth_percent": 0, "nitrogen": 0}, "nominal_atomic_percent": {"Al": 12.77, "Hf": 13.12, "O": 64.54, "Zr": 9.57}, "method": "One cell of this glass, which learned potentials quenched from the melt and DFT then relaxed. One cell's values scatter about the glass's. Springs kept the hot anions from pairing. So fast a quench leaves more disorder than a real glass has, and the composition may really crystallise or unmix. VASP then calculated the cells in r²SCAN+rVV10 at one k-point, without spin. A cell counts as relaxed if no force is over 0.15 eV/Å. A learned potential proposes how the ions follow a strain or a field, and directions in which it slides are pinned. That can leave one cell's modulus a fifth too high. The moduli are Voigt's averages, an upper bound. Neighbours are counted within 1.32 times the cation's usual distance to its three nearest anions, and their means are over the cations. The mean bond length averages each kind of bond's median. The formation energy is from the elements' crystals and molecules, whose runs had their own cutoff and k-meshes, with no correction. The electrons' responses are plain r²SCAN's. The spectrum is of independent electrons on a finer mesh, with the empty bands raised by HSE06's shift. Tauc's line is fitted where α is 30,000 to 200,000 per cm, and no gap is given where it ends well below the cells' lowest transitions. The index is at 633 nm, from ε∞ in a finite field, with that spectrum's dispersion.", "check_against_measurements": {"summary": "Against measurements on dense films and bulk glasses of oxides and oxynitrides, this method's mean error, and its root-mean-square error in a change, were: density 1% low and 5% (45 cases); Young's modulus 18% low and 21% (29 cases); index 1% high and 3% (34 cases); dielectric constant κ 3% low and 37% (76 cases); Tauc gap 13% low and 23% (31 cases, and 1 with no value). Over amorphous materials of all sorts, they were 1% high and 2% for 50 bond lengths, and 1% high and 13% for 53 coordination numbers. No formation energy or thermal conductivity was compared.", "properties": {"density": {"bar": "met", "least_change_taken_as_resolved": "12%"}, "Young's modulus": {"bar": "missed, with an error in a change of 21% (23% among films), against a bar of 11% and 64% for predicting no change", "least_change_taken_as_resolved": "26%"}, "refractive index": {"bar": "missed, with an error in a change of 4.1% among films, against a bar of 3.5% and 19% for predicting no change", "least_change_taken_as_resolved": "7%"}, "dielectric constant κ": {"bar": "missed, with an error in a change of 37% (45% among films), against a bar of 15% and 90% for predicting no change", "least_change_taken_as_resolved": "57%"}, "Tauc gap": {"bar": "missed, with an error in a change of 23%, against a bar of 9% and 39% for predicting no change", "least_change_taken_as_resolved": "26%"}, "mean bond length": {"bar": "missed, with an error in a change of 2.7% among films, against a bar of 2% and 22% for predicting no change", "least_change_taken_as_resolved": "4%"}, "mean coordination number": {"bar": "missed, with an error in a change of 13% (15% among films), against a bar of 10% and 69% for predicting no change", "least_change_taken_as_resolved": "17%"}}}, "atoms_in_the_cell": {"Al": 12, "Hf": 13, "O": 62, "Zr": 9}, "density_g_per_cm3": 6.578, "youngs_modulus_gpa": 146.049, "mean_coordination": 5.853, "mean_bond_length_angstrom": 2.038, "formation_energy_ev_per_atom": -3.536, "static_dielectric_constant": 18.449, "refractive_index": 2.014, "tauc_gap_ev": 5.196, "bulk_modulus_gpa": 132.624, "shear_modulus_gpa": 55.47, "electronic_dielectric_constant": 3.944, "hse06_gap_between_levels_at_gamma_ev": 4.894, "failures": [], "structure_from_the_learned_potential": {"cubic_cell_side_angstrom": 10.429, "positions_angstrom": {"Al": [[7.681, 3.316, 2.626], [0.23, 10.028, 1.273], [1.779, 8.346, 7.339], [10.31, 6.863, 9.078], [3.039, 3.59, 0.626], [5.862, 5.035, 1.031], [8.572, 9.601, 9.667], [10.386, 9.979, 6.103], [1.449, 4.181, 8.793], [9.429, 0.891, 3.518], [7.134, 5.934, 4.169], [1.667, 5.419, 4.654]], "Hf": [[7.005, 9.851, 6.692], [3.415, 0.927, 6.618], [6.726, 6.347, 8.077], [5.14, 7.603, 2.411], [8.566, 1.861, 8.09], [4.442, 7.936, 5.538], [0.811, 6.362, 1.459], [1.613, 8.693, 3.922], [5.523, 2.635, 9.008], [1.585, 1.759, 3.54], [6.641, 0.142, 3.408], [8.716, 4.611, 10.129], [3.486, 0.344, 1.196]], "O": [[4.124, 2.596, 7.457], [0.284, 5.181, 9.766], [0.127, 1.107, 2.174], [4.542, 6.232, 1.12], [9.197, 8.145, 9.142], [2.955, 6.223, 5.565], [9.581, 0.616, 9.309], [1.408, 7.411, 10.311], [7.593, 2.933, 9.481], [4.05, 8.902, 0.674], [3.176, 8.179, 8.419], [6.601, 8.927, 2.12], [6.914, 5.454, 10.07], [4.85, 4.055, 5.149], [1.91, 3.701, 4.294], [5.536, 7.589, 9.279], [6.003, 9.39, 4.923], [5.946, 3.659, 2.218], [1.857, 4.19, 7.049], [8.844, 0.317, 6.532], [4.98, 6.61, 6.95], [2.644, 9.02, 5.86], [1.468, 1.531, 6.677], [1.371, 6.598, 3.401], [8.552, 9.774, 3.693], [4.72, 3.809, 0.026], [3.605, 8.188, 3.597], [10.406, 2.902, 8.336], [10.16, 2.306, 4.38], [8.939, 9.59, 0.951], [3.008, 2.407, 1.989], [8.71, 3.146, 6.515], [7.581, 8.001, 6.914], [9.295, 6.49, 1.064], [3.043, 5.261, 8.855], [6.653, 1.736, 7.326], [5.878, 4.386, 7.756], [0.737, 9.726, 7.662], [2.112, 2.818, 9.762], [3.054, 0.3, 8.492], [6.838, 6.263, 2.263], [7.026, 9.991, 8.82], [8.802, 3.856, 1.449], [8.564, 7.003, 4.139], [2.251, 5.042, 1.148], [0.042, 5.238, 5.431], [0.607, 0.077, 4.526], [0.708, 6.954, 7.541], [2.336, 10.277, 2.751], [7.94, 1.618, 2.852], [5.011, 0.832, 2.472], [4.909, 0.972, 10.073], [1.576, 0.064, 0.215], [0.333, 8.496, 2.252], [0.064, 8.3, 5.466], [4.942, 9.787, 7.041], [6.129, 1.833, 4.675], [8.798, 5.82, 8.207], [3.331, 1.455, 4.643], [7.586, 4.194, 4.12], [7.377, 5.625, 6.041], [5.566, 6.808, 4.262]], "Zr": [[0.29, 3.269, 6.082], [9.317, 6.733, 6.19], [1.185, 1.03, 8.864], [8.482, 7.984, 2.332], [3.852, 4.83, 6.845], [6.779, 3.519, 5.935], [3.372, 6.872, 9.932], [4.643, 2.691, 3.607], [4.837, 9.494, 9.087]]}}, "structure_relaxed_by_dft": {"cubic_cell_side_angstrom": 10.401, "positions_angstrom": {"Al": [[7.692, 3.327, 2.621], [0.209, 9.982, 1.253], [1.729, 8.261, 7.243], [10.29, 6.85, 9.132], [3.036, 3.596, 0.61], [5.842, 5.007, 1.006], [8.54, 9.556, 9.619], [0.146, 10.142, 6.163], [1.438, 4.151, 8.753], [9.405, 0.866, 3.511], [7.153, 5.948, 4.197], [1.628, 5.432, 4.677]], "Hf": [[7.031, 9.853, 6.636], [3.388, 0.831, 6.558], [6.699, 6.32, 8.058], [5.119, 7.574, 2.403], [8.543, 1.842, 8.09], [4.452, 7.93, 5.54], [0.788, 6.324, 1.473], [1.607, 8.68, 3.91], [5.485, 2.597, 8.954], [1.56, 1.783, 3.49], [6.613, 0.156, 3.367], [8.698, 4.577, 10.082], [3.475, 0.341, 1.187]], "O": [[4.099, 2.543, 7.394], [0.296, 5.137, 9.756], [0.11, 1.092, 2.139], [4.543, 6.211, 1.1], [9.147, 8.111, 9.032], [2.887, 6.261, 5.618], [9.556, 0.606, 9.324], [1.381, 7.399, 10.298], [7.544, 2.905, 9.47], [4.023, 8.862, 0.667], [3.16, 8.128, 8.333], [6.555, 8.915, 2.098], [6.897, 5.43, 10.041], [4.828, 4.073, 5.112], [1.877, 3.727, 4.272], [5.507, 7.558, 9.254], [5.99, 9.391, 4.896], [5.952, 3.664, 2.208], [1.858, 4.092, 7.01], [8.883, 0.329, 6.538], [4.972, 6.575, 6.922], [2.677, 9.118, 5.848], [1.322, 1.353, 6.589], [1.343, 6.587, 3.411], [8.504, 9.738, 3.672], [4.715, 3.787, 0.013], [3.594, 8.153, 3.605], [10.377, 2.881, 8.324], [10.104, 2.317, 4.343], [8.902, 9.518, 0.928], [2.991, 2.42, 1.975], [8.669, 3.158, 6.532], [7.527, 7.982, 6.883], [9.266, 6.507, 0.973], [3.026, 5.225, 8.818], [6.64, 1.715, 7.29], [5.846, 4.352, 7.729], [0.766, 9.643, 7.759], [2.116, 2.801, 9.737], [3.068, 0.315, 8.475], [6.85, 6.282, 2.274], [7.019, 9.978, 8.768], [8.833, 3.887, 1.469], [8.588, 7.025, 4.163], [2.267, 5.054, 1.144], [0.008, 5.242, 5.45], [0.563, 0.077, 4.445], [0.704, 6.854, 7.578], [2.353, 10.266, 2.762], [7.924, 1.621, 2.827], [4.979, 0.854, 2.458], [4.911, 0.945, 10.047], [1.578, 0.039, 0.231], [0.342, 8.47, 2.243], [0.234, 8.334, 5.595], [4.949, 9.777, 7.004], [6.114, 1.835, 4.655], [8.76, 5.779, 8.204], [3.286, 1.501, 4.637], [7.577, 4.203, 4.115], [7.372, 5.612, 6.046], [5.577, 6.812, 4.272]], "Zr": [[0.243, 3.267, 6.045], [9.313, 6.776, 6.257], [1.185, 0.995, 8.877], [8.431, 7.948, 2.324], [3.838, 4.797, 6.821], [6.759, 3.51, 5.915], [3.345, 6.858, 9.889], [4.621, 2.695, 3.588], [4.825, 9.462, 9.044]]}}, "run_times": ["melt and quench on the learned potential PET-MAD-S 1.6 (with VASP's single points, to correct its pressure), 6 runs (96 to 104 atoms): 3,012 to 7,185 s each on 4 vCPUs (AMD EPYC, Intel Xeon).", "r²SCAN+rVV10 relaxation in VASP, 6 runs (96 to 104 atoms): 297 to 1,511 s each on 16 vCPUs (AMD EPYC, Intel Xeon).", "r²SCAN response to a field in VASP, 4 runs (96 to 101 atoms): 1,464 to 1,770 s each on 16 vCPUs (AMD EPYC).", "r²SCAN+rVV10 force constants in VASP, 4 runs (96 to 101 atoms): 452 to 807 s each on 16 vCPUs (AMD EPYC, Intel Xeon).", "r²SCAN+rVV10 elastic constants in VASP, 6 runs (96 to 104 atoms): 718 to 1,250 s each on 16 vCPUs (AMD EPYC).", "HSE06 levels in VASP, 4 runs (96 to 101 atoms): 173 to 317 s each on 16 vCPUs (AMD EPYC).", "r²SCAN optical spectrum in VASP, 4 runs (96 to 101 atoms): 500 to 770 s each on 16 vCPUs (AMD EPYC, Intel Xeon)."]}